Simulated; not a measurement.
{"formula": "CaRhIO6", "space_group": "P-31c", "property": "spin–orbit splittings at the band edges", "method": {"name": "r²SCAN with spin–orbit coupling", "program": "dft", "known_error": "In our tests on 11 semiconductors with no atom heavier than tellurium, r²SCAN's split-off energies were typically 5% under the measured ones (in Carrier and Wei, arXiv:cond-mat/0403409), while its gaps are usually too narrow, and its spin splittings have had only one test against measurement (Sakano et al., arXiv:1205.3005)."}, "notes": ["The bands, and so the gap, were made self-consistent with spin–orbit coupling, with no atom moved.", "The crystal has an inversion, which with time reversal keeps every level twofold, so no band's spins are split.", "Coordinates of k are in the reciprocal axes of the conventional cell.", "The remaining notes are on the crystal's structure and ground state.", "In our tests on compounds of Rh, Ir, Pd, Pt or Au with oxygen or a halogen, the gap in r²SCAN was typically 30 to 50% narrower than HSE06's, which may itself be too wide."], "structure": {"cell": {"a": 5.179, "c": 9.995}, "sites": [["Ca", "2b", 0, 0, 0], ["Rh", "2c", "1/3", "2/3", 0.25], ["I", "2d", "2/3", "1/3", 0.25], ["O", "12i", 0.0169, 0.3721, 0.6436]], "relaxed_in": "r²SCAN", "starting_structure": "a calculated one from the Alexandria database"}, "values": {"r²SCAN_gap_without_the_coupling_eV": 2.15, "r²SCAN_gap_with_the_coupling_eV": 2.13, "valence_top_at": "near k = (0.5, 0, 0.17)", "conduction_bottom_at": "Γ", "valence_spin_splitting_meV": 0, "valence_spin_splitting_coefficient_α_eV_Å": 0, "conduction_spin_splitting_meV": 0, "conduction_spin_splitting_coefficient_α_eV_Å": 0}, "ground_state": {"method": "r²SCAN", "program": "dft", "energy_above_hull_meV_per_atom": 0, "magnetic_order": "none"}, "notes_on_the_results": {"notes": ["Without the coupling, neither edge is a threefold level that lies clear of the other bands, so no split-off energy is given."]}, "run_times": {"this_property": ["r²SCAN+SOC single point with band energies (18 atoms, 48 k-points, with a search for the band edges over many further k-points): 9 s on 16 vCPUs (AMD EPYC)."]}}